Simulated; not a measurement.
{"formula": "Ca2Si", "space_group": "Pnma", "property": "point defect", "of": {"defect": "interstitial Si"}, "method": {"name": "HSE06 supercell at one k-point, with the atoms held where r²SCAN left them after a search in PBEsol, and corrected for its size", "program": "VASP 6.6.1, with our DFT code for the band gap and the permittivities, our DFT code for the step to the valence-band top, and pydefect 0.10.1 for the correction", "known_error": "This sort of defect wasn't checked systematically, but donors' levels deeper than 0.1 eV were 0.3 eV from measured ones on average, and anion vacancies' 0.5 eV. Any check of this hybrid's levels against measurement, here or in the notes, used r²SCAN's step from the supercell's highest filled level to the valence-band top. None was repeated with the hybrid's own step, which is used here. That step is calculated in our DFT code, and is taken to be the same in VASP."}, "notes": ["Charges from +4 to 0 were calculated, in a supercell of 48 atoms whose images lie 11.8 Å apart. There, at one mean-value k-point, away from Γ, VASP relaxed 23 defect structures with PBEsol, and then, with r²SCAN, the best at each charge that the defect held. A relaxation stops, often at its first step in the second functional, once it is predicted to gain under 4 meV more in the first or 8 meV in the second, and that gain is counted. One that runs out of steps may have up to 50 meV left. The size correction (after Kumagai and Oba) uses a static permittivity of 23 to 27 by axis, from our DFT code's perturbation theory with r²SCAN. That functional gives this crystal a direct gap of only 0.54 eV, so the permittivity is a rough one, from a coarse k-mesh that avoids the points of high symmetry.", "Each charge's spin was chosen in PBEsol, at a k-point that splits degenerate levels, so a higher one may be the true one. Only its likeliest places were calculated, so a lower one may have been missed. Only the nearest neighbours are listed, so longer bonds may be left out."], "caution": "Some of these results are doubtful; see the notes after them.", "values": {"host_band_gap_eV": 0.71, "stable_charges": null, "transition_levels": [{"charges": "+2/+1", "above_valence_band_eV": 0.01, "below_conduction_band_eV": 0.7}, {"charges": "+1/0", "above_valence_band_eV": 0.38, "below_conduction_band_eV": 0.33}]}, "structure": {"cell": {"a": 7.619, "b": 4.815, "c": 9.007}, "sites": [["Ca", "4c", 0.0194, 0.25, 0.1776], ["Ca", "4c", 0.1537, 0.25, 0.5751], ["Si", "4c", 0.2534, 0.25, 0.8958]], "relaxed_in": "r²SCAN", "starting_structure": "a calculated one from the Materials Project"}, "ground_state": {"method": "r²SCAN", "program": "our DFT code", "energy_above_hull_meV_per_atom": 0, "magnetic_order": "none"}, "notes_on_the_results": {"notes": ["VASP then ran HSE06 on three of the defect's structures and on the perfect cell, with the atoms held. Those are the states that were stable in r²SCAN or might become so, and the hybrid hasn't tested any other charge. The valence-band top is the perfect cell's highest level, moved by HSE06's own step from its k-point to the true top, and the gap of 0.7 eV is HSE06's by our DFT code. The step from the perfect cell's highest filled level to the valence-band top is 0.17 eV, by two HSE06 runs in our DFT code on r²SCAN's structures: the perfect supercell at its one k-point, and the crystal's own cell on a k-mesh. Having only one k-point shifts that level, usually downwards through the exact exchange, and counting the step from it cancels that error.", "The study in r²SCAN has these doubts. A separate search, for the crystal's doping limits, found this defect lower, with a formation energy at the valence-band top of 2.55 eV at a charge of −1 and 3.16 eV at −2. So which charges are stable isn't settled, nor is any level or energy that this undercuts. The hybrid ran only on its structures, so a level beside a charge of −1 and −2 isn't settled here either.", "As the Fermi level rises through the gap, the defect's charge seems to go from +2 to +1, then 0. (+2/+1) lies 0.01 eV above the valence-band top and 0.70 eV below the conduction-band bottom. (+1/0) lies 0.38 eV above the valence-band top and 0.33 eV below the conduction-band bottom. No negative state was found to be stable in the gap.", "Counting from the valence-band top, the study from r²SCAN's energies, in the same gap, has (+2/+1) at 0.03 eV; (+1/0) at 0.41 eV.", "At a charge of +2, it has 2 Si at 2.28 to 2.40 Å and 1 Ca at 2.77 Å. At a charge of +1, with one unpaired electron and 33% of the atoms' spin on one Si, it has 2 Si at 2.31 to 2.45 Å and 1 Ca at 2.77 Å. At a charge of 0, it has 2 Si at 2.35 to 2.48 Å and 3 Ca at 2.75 to 2.79 Å.", "No run was made at a negative charge, since the search stops where PBEsol shows no level of the defect's own for more electrons, so such a state isn't ruled out. That near the valence-band top, and at so high a charge, (+2/+1) may not lie in the gap at all, given the error of the correction for the cell's size. Not every starting structure settled in the search for a distortion that traps an electron at a charge of +2, so a lower state at a charge of +1 may have been missed.", "The remaining notes are on the crystal's structure and ground state.", "At its size, the gap in r²SCAN is typically 20 to 40% too narrow, by our tests, and can be under half the real one."]}, "run_times": {"this_property": ["Our DFT code, r²SCAN single point (12 atoms, 45 k-points): 7 s on 4 vCPUs (AMD EPYC).", "Our DFT code, HSE06 single point with band energies (12 atoms, 54 k-points, bands at 2 k-points): 88 s on 16 vCPUs (AMD EPYC).", "Our DFT code, r²SCAN single point with band energies (12 atoms, 72 k-points, bands at 4 k-points): 14 s on 4 vCPUs (AMD EPYC).", "Our DFT code, r²SCAN DFPT permittivity and Born charges with their ground state (12 atoms, 45 k-points): 2.3 min on 16 vCPUs (AMD EPYC).", "Our DFT code, r²SCAN DFPT Γ-point phonons with their ground state (12 atoms, 45 k-points): 6.8 min on 16 vCPUs (AMD EPYC).", "pydefect, finite-size charge corrections, 22 runs: 2 to 3 s each on 4 vCPUs, summing to 47 s.", "Our DFT code, HSE06 single point of the perfect supercell for the step to the valence-band top (48 atoms, 1 k-point): 20 s on 16 vCPUs (Intel Xeon).", "Our DFT code, HSE06 single point with band edges for the step to the valence-band top (12 atoms, 60 k-points): 24 s on 16 vCPUs (Intel Xeon).", "Its runs, timed or not, include those on the perfect crystal, and the semilocal search for the defect's structures."]}}